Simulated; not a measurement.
{"formula": "Ni3Pd2Pt3", "space_group": "Pmmm", "property": "band gap", "method": {"name": "HSE06, without phonons or spin–orbit coupling", "program": "dft", "known_error": "In our tests HSE06 closed several narrow gaps, of up to 0.3 eV, and an optical one of 0.75 eV. A zero can also be false where the real crystal has a lower symmetry."}, "notes": ["The remaining notes are on the crystal's structure and ground state.", "r²SCAN can give a metal moments that are too large, or that the real one lacks, and can choose the wrong order."], "structure": {"cell": {"a": 3.715, "b": 3.848, "c": 7.637}, "sites": [["Ni", "1a", 0, 0, 0], ["Ni", "2r", 0, 0.5, 0.2468], ["Pd", "2s", 0.5, 0, 0.2399], ["Pt", "1c", 0, 0, 0.5], ["Pt", "1f", 0.5, 0.5, 0], ["Pt", "1h", 0.5, 0.5, 0.5]], "relaxed_in": "r²SCAN", "starting_structure": "a calculated one from the Alexandria database"}, "values": {"band_gap_eV": 0.0}, "ground_state": {"method": "r²SCAN", "program": "dft", "energy_above_hull_meV_per_atom": 59, "band_gap_eV": 0.0, "band_gap_with_spin_orbit_eV": 0.0, "magnetic_order": "ferromagnetic"}, "notes_on_the_results": {"notes": ["Neither spin has a gap at the Fermi level in HSE06."]}, "run_times": {"this_property": ["HSE06 single point with band energies (8 atoms, 128 k-points, bands at 8 k-points, spin-polarised): 5.2 min on 16 vCPUs (AMD EPYC).", "HSE06 single point (8 atoms, 128 k-points, spin-polarised): 5.4 min on 16 vCPUs (AMD EPYC).", "Together these used 2.8 vCPU-hours."]}}